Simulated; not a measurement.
{"formula": "LaMg5", "space_group": "Cmmm", "property": "relaxed structure and formation energy", "method": {"name": "r²SCAN", "program": "dft", "known_error": "On alloys and other crystals with few anions or none in our tests, it missed measured formation enthalpies by 0.05 eV per atom and volumes by 1.5% on average. Its competing phases and elements may have used any of our builds. Put on one zero, their energies agreed within 0.13 meV per atom in nine of ten, but about one magnetic run in fifty ended in another state."}, "notes": ["A learned potential took the relaxation's first steps, and DFT finished it. No distortion of lower symmetry was looked for, except any that an order of spins or orbitals brings, so the crystal may be unstable against one.", "The hull is built from a list of measured and predicted phases of these elements, in the same method. Most of those were relaxed by a learned potential and then loosely by DFT, which in a few left the potential's cell as it was.", "The states at the Fermi level are averaged over about 0.1 eV.", "A label such as Mg1 counts that element's sites, in the structure's order.", "The formation energy is relative to double hcp La and hcp Mg."], "values": {"formation_energy_eV_per_atom": -0.037, "energy_above_hull_meV_per_atom": 81, "cohesive_energy_eV_per_atom": 2.12, "band_gap_eV": 0.0, "states_at_fermi_level_per_eV_per_atom": 0.62, "unenhanced_sommerfeld_coefficient_mJ_per_K2_per_mol_of_atoms": 1.45, "density_g_per_cm3": 2.79, "volume_Å3_per_atom": 25.85, "magnetic_order": "none", "dimensions_of_bonding": 3, "is_polar": false, "nearest_neighbours_Å": {"Mg–Mg": 3.05, "La–Mg": 3.31}, "neighbours": {"La": "12 Mg (4 at 3.31, 4 at 3.35 and 4 at 3.59 Å)", "Mg1": "8 Mg (4 at 3.32 and 4 at 3.33 Å) and 4 La at 3.59 Å", "Mg2": "10 Mg at 3.05 to 3.59 Å and 2 La at 3.35 Å", "Mg3": "10 Mg at 3.06 to 3.59 Å and 2 La at 3.31 Å"}, "lowest_mixture_of_other_formulas": [{"formula": "La2Mg17", "space_group": "P6_3/mmc", "share_of_atoms": 0.576, "formation_energy_eV_per_atom": -0.093, "structure_is_from": "the Materials Project"}, {"formula": "LaMg3", "space_group": "Fm-3m", "share_of_atoms": 0.424, "formation_energy_eV_per_atom": -0.152, "structure_is_from": "the Materials Project"}], "energy_above_that_mixture_meV_per_atom": 81}, "structure": {"cell": {"a": 5.102, "b": 12.003, "c": 5.065}, "sites": [["La", "2a", 0, 0, 0], ["Mg", "2c", 0.5, 0, 0.5], ["Mg", "4i", 0, 0.3196, 0], ["Mg", "4j", 0, 0.1771, 0.5]], "relaxed_in": "r²SCAN", "before_relaxation": {"source": "a calculated one from the Alexandria database", "space_group": "Cmmm", "cell": {"a": 5.028, "b": 12.408, "c": 5.024}, "sites": [["La", "2a", 0, 0, 0], ["Mg", "2c", 0.5, 0, 0.5], ["Mg", "4i", 0, 0.3197, 0], ["Mg", "4j", 0, 0.1726, 0.5]]}}, "notes_on_the_results": {"notes": ["Another structure of this formula, one built by analogy in space group P6/mmm, lies 45 meV per atom below the crystal. That structure has a formation energy of −0.082 eV per atom and 26.3 Å³ per atom, and is listed with 6 atoms in its primitive cell. On its own mesh of k-points, that structure's gap is zero in r²SCAN.", "No lower state came from starting with parallel or opposed spins. The first, coarse run had moments, which died in the relaxation."]}, "run_times": {"relaxation_and_ground_state": ["The learned potential PET-MAD, first guess at the structure, which DFT may not use (6 atoms): 15 s on 4 vCPUs (AMD EPYC).", "r²SCAN single point, 10 runs: from 9 s (6 atoms, 240 k-points, light settings) to 34 s (6 atoms, 200 k-points, spin-polarised, light settings) on 4 vCPUs (Intel Xeon), summing to 2.8 min.", "r²SCAN single point, 2 runs (12 atoms, spin-polarised, light settings): 8 s (120 k-points) and 12 s (128 k-points) on 16 vCPUs (Intel Xeon).", "r²SCAN relaxation, 2 runs (6 atoms, 270 k-points, spin-polarised, 7 steps): 20 to 28 s each on 16 vCPUs (Intel Xeon).", "r²SCAN single point with band energies (6 atoms, 288 k-points, bands at 256 k-points): 12 s on 16 vCPUs (Intel Xeon).", "Together these used 33 vCPU-minutes."]}}